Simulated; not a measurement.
{"formula": "AuSe", "space_group": "C2/m", "property": "Bader charges", "method": {"name": "r²SCAN+rVV10, with Bader's analysis of the density", "program": "our DFT code", "known_error": "In our tests on over 100 crystals, our DFT code's and VASP's mean charges of an element differed by 0.01 e in the median, and by about 0.3 e at most, in perchlorates, where our DFT code's match a calculation with all the electrons."}, "notes": ["Sites are numbered by element in the order of the structure's list, and are given only where an element's atoms differ by 0.05 e or more.", "A Bader charge is not an oxidation state: in a salt it's usually smaller, and in an alloy it also counts how the atoms share the space.", "Our own script averages the atoms' charges, and gives any maximum of the density on a bond between two like atoms of a non-metal or metalloid to those atoms.", "Electrons between the atoms, as in an electride, count as an atom's unless the density has a maximum there.", "The values leave out spin–orbit coupling."], "caution": "The crystal's structure or ground state is in some doubt; see the notes after the results.", "values": {"mean_charges_e": {"Au": 0.1, "Se": -0.1}, "charges_of_unlike_sites_e": {"Au1": 0.04, "Au2": 0.16}, "mean_basin_volumes_Å3": {"Au": 23.7, "Se": 23.2}}, "structure": {"cell": {"a": 8.333, "b": 3.685, "c": 6.344, "beta": 105.82}, "sites": [["Au", "2a", 0, 0, 0], ["Au", "2d", 0, 0.5, 0.5], ["Se", "4i", 0.1594, 0, 0.7312]], "relaxed_in": "r²SCAN+rVV10", "starting_structure": "a measured one from the Crystallography Open Database"}, "ground_state": {"method": "r²SCAN+rVV10", "program": "our DFT code", "energy_above_hull_meV_per_atom": 0, "magnetic_order": "none"}, "notes_on_the_results": {"notes": ["The remaining notes are on the crystal's structure and ground state.", "The ground state's bands, in r²SCAN+rVV10, touch or overlap only slightly, and that functional can close a real gap."]}, "run_times": {"this_property": ["Our DFT code, r²SCAN+rVV10 single point with Bader charges (4 atoms, 2,400 k-points): 24 s on 16 vCPUs (Intel Xeon)."]}}